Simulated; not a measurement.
{"formula": "Ca2NiCuAs2", "space_group": "P-6m2", "property": "relaxed structure and formation energy", "method": {"name": "r²SCAN", "program": "dft", "known_error": "On compounds other than oxides and halides in our tests, it missed measured formation enthalpies by 0.06 eV per atom and volumes by 1.6% on average. Its competing phases and elements may have used one too. Put on one zero, their energies agreed within 0.13 meV per atom in nine of ten, but about one magnetic run in fifty ended in another state."}, "notes": ["A learned potential took the relaxation's first steps, and DFT finished it. No distortion of lower symmetry was looked for, except any that an order of spins or orbitals brings, so the crystal may be unstable against one.", "The hull is built from a list of measured and predicted phases of these elements, in the same method. Most of those were relaxed by a learned potential and then loosely by DFT, which in a few left the potential's cell as it was.", "In our tests the cohesive energies of 22 transition metals missed by 0.4 eV per atom on average, and a compound carries its elements' errors in proportion.", "The states at the Fermi level are averaged over about 0.1 eV.", "A label such as As1 counts that element's sites, in the structure's order.", "Our list of phases has no other structure of this formula, so none was compared."], "values": {"formation_energy_eV_per_atom": -0.922, "energy_above_hull_meV_per_atom": 5, "cohesive_energy_eV_per_atom": 4.0, "band_gap_eV": 0.0, "states_at_fermi_level_per_eV_per_atom": 0.38, "unenhanced_sommerfeld_coefficient_mJ_per_K2_per_mol_of_atoms": 0.9, "density_g_per_cm3": 4.97, "volume_Å3_per_atom": 19.6, "magnetic_order": "none", "dimensions_of_bonding": 3, "is_polar": false, "nearest_neighbours_Å": {"Cu–As": 2.34, "Ni–As": 2.34, "Ca–Ni": 3.1}, "neighbours": {"Ca": "3 Ni at 3.10 Å, 6 As (3 at 3.10 and 3 at 3.15 Å) and 3 Cu at 3.15 Å [CaAs₆ octahedron, angles 80 to 99°]", "Ni": "3 As at 2.34 Å and 6 Ca at 3.10 Å [NiAs₃ trigonal plane]", "Cu": "3 As at 2.34 Å and 6 Ca at 3.15 Å [CuAs₃ trigonal plane]", "As1": "3 Cu at 2.34 Å and 6 Ca at 3.15 Å", "As2": "3 Ni at 2.34 Å and 6 Ca at 3.10 Å"}, "lowest_mixture_of_other_formulas": [{"formula": "CaCuAs", "space_group": "P6_3/mmc", "share_of_atoms": 0.5, "formation_energy_eV_per_atom": -0.946, "structure_is_from": "the Materials Project"}, {"formula": "CaNiAs", "space_group": "P6_3/mmc", "share_of_atoms": 0.5, "formation_energy_eV_per_atom": -0.908, "structure_is_from": "our own calculations"}], "energy_above_that_mixture_meV_per_atom": 5}, "structure": {"cell": {"a": 4.055, "c": 8.26}, "sites": [["Ca", "2g", 0, 0, 0.2456], ["Ni", "1c", "1/3", "2/3", 0], ["Cu", "1f", "2/3", "1/3", 0.5], ["As", "1d", "1/3", "2/3", 0.5], ["As", "1e", "2/3", "1/3", 0]], "relaxed_in": "r²SCAN", "before_relaxation": {"source": "a calculated one from the Open Quantum Materials Database", "space_group": "P-6m2", "cell": {"a": 4.084, "c": 8.282}, "sites": [["Ca", "2g", 0, 0, 0.244], ["Ni", "1c", "1/3", "2/3", 0], ["Cu", "1f", "2/3", "1/3", 0.5], ["As", "1d", "1/3", "2/3", 0.5], ["As", "1e", "2/3", "1/3", 0]]}}, "notes_on_the_results": {"notes": ["Through its 6 As, Ca shares faces with 2 Ca, edges with 6 Ca, 3 Ni and 3 Cu, and corners with 12 Ca (Ca–As–Ca 136°), 3 Ni and 3 Cu. Through its 3 As, Ni shares edges with 6 Ca, and corners with 6 Ca and 6 Ni (Ni–As–Ni 120°). Through its 3 As, Cu shares edges with 6 Ca, and corners with 6 Ca and 6 Cu (Cu–As–Cu 120°).", "The formation energy is relative to fcc Ca, ferromagnetic fcc Ni, fcc Cu and black As (not its usual form).", "The relaxed crystal is itself among the listed phases, one from OQMD.", "Weak moments appear on a coarse mesh of k-points, but not on the finest."]}, "run_times": {"relaxation_and_ground_state": ["The learned potential PET-OMat, first guess at the structure, which DFT may not use (6 atoms): 10 s on 4 vCPUs (AMD EPYC).", "r²SCAN single point, 11 runs: from 11 s (6 atoms, 108 k-points, spin-polarised) to 37 s (12 atoms, 243 k-points, spin-polarised, light settings) on 4 vCPUs (AMD EPYC), summing to 4.1 min.", "r²SCAN single point, 2 runs (12 atoms, spin-polarised, light settings): 40 s (250 k-points) and 51 s (300 k-points) on 16 vCPUs (AMD EPYC).", "r²SCAN relaxation, 3 runs (6 atoms, 5 steps): from 12 s (405 k-points, spin-polarised) to 15 s (864 k-points) on 16 vCPUs (AMD EPYC), summing to 40 s.", "r²SCAN single point with band energies (6 atoms, 500 k-points, bands at 158 k-points): 28 s on 4 vCPUs (AMD EPYC).", "Together these used 54 vCPU-minutes."]}}